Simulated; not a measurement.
{"formula": "La2YCu2Ga2", "space_group": "R-3m", "property": "optical response and colour of a metal", "method": {"name": "r²SCAN", "program": "dft", "known_error": "In our tests on 21 metals, its reflectance near 633 nm missed the measured one by 4 percentage points in the median, but by 19 to 28 in copper, TiN and AuAl₂, and in an earlier test by 38 in VN."}, "notes": ["The spectrum is that of independent particles, without local fields or spin–orbit coupling. The free electrons' damping isn't calculated, but taken as 0.1 eV. The transitions between bands are smeared by 0.1 eV, and their lifetimes, which would smooth peaks and dips, are left out.", "A reflectance is a flat surface's at normal incidence, and the colour is that of its mirror reflection in daylight. They and ε are means over polarisations. The film is free-standing and has that mean ε, and the sunlight is AM1.5G. The sphere is far smaller than the wavelength, and a value for a range is a mean over photon energy.", "r²SCAN puts the filled d bands of Cu too high, so any transitions from them begin too low, in a true metal by some tenths of an eV. r²SCAN misplaces the f levels of La, so the transitions from or to them are unreliable.", "The lowest plasmon is taken as the first energy at which ε₁ rises through zero with an ε₂ under 2, or under 5 if that zero is sharp. The strongest peak of energy loss can lie far higher. Over 8 eV ε₁ often grazes zero, so the plasmon can be many eV wide, and another zero could have counted. Its energy hasn't been tested against measurement."], "values": {"unscreened_plasma_energy_of_free_electrons_eV": 3.38, "least_unscreened_plasma_energy_over_polarisations_eV": 3.19, "polarisation_of_plasmon_and_onset": "along c", "lowest_plasmon_eV": 12.11, "interband_onset_eV": null, "reflectance_percent": {"450 nm": 52, "550 nm": 62, "633 nm": 64, "650 nm": 64}, "permittivity_at_633_nm": {"ε1": -8.3, "ε2": 21}, "interband_ε2": {"0.5 eV": 61, "0.75 eV": 48, "1 eV": 41, "1.25 eV": 33, "1.5 eV": 40, "2 eV": 21, "3 eV": 11, "5 eV": 8.9}, "plasmonic_quality_−ε1/ε2_at_633_nm": 0.39, "colour_CIELAB": {"L*": 83, "a*": -1, "b*": 8, "C*": 8}, "sunlight_absorbed_by_an_opaque_piece_percent": 38, "daylight_through_a_10_nm_film_percent": 24, "width_of_hyperbolic_range_eV": 0.0, "absorption_of_a_small_sphere_in_water_um2_per_um3": {"400 to 700 nm": 19, "700 to 1350 nm": 3.8}, "mean_interband_ε2_from_800_to_2500_nm": 43}, "structure": {"cell": {"a": 4.387, "c": 27.522}, "sites": [["La", "6c", 0, 0, 0.1294], ["Y", "3a", 0, 0, 0], ["Cu", "6c", 0, 0, 0.3938], ["Ga", "6c", 0, 0, 0.2693]], "relaxed_in": "r²SCAN", "starting_structure": "a calculated one from the Alexandria database"}, "ground_state": {"method": "r²SCAN", "program": "dft", "energy_above_hull_meV_per_atom": 44, "magnetic_order": "none"}, "notes_on_the_results": {"notes": ["The free electrons' plasma energy is 3.38 eV (3.2 across c and 3.7 along c). The plasmon is given for light polarised along c, where the crystal conducts best. That polarisation's ε₁ first rises through zero at 1.29 eV, but with an ε₂ of 36 that is too damped to count as a plasmon. The lowest zero that is sharp, or has little loss, is the plasmon at 12.11 eV.", "For light polarised along c, the ε₂ of the transitions between bands is already over 1 at 0.3 eV, the lowest energy that is looked at, so no onset is given. A clear window, in which it stays under 1 just above the plasmon, is looked for only where the plasmon lies under 5 eV.", "At 633 nm, depending on the polarisation, it reflects 62% across c and 67% along c, a contrast of 5 points.", "The absorption of a small sphere of it in water has no strong, clear peak between 0.5 and 5 eV, but rises to 59 μm² per μm³ by 5 eV. The sphere's plasmon needs ε₁ near −3.5 and a small ε₂.", "From 0.51 eV to 1.29 eV, ε₁ is negative for one polarisation and positive for another, and that is the widest of several such stretches. But to count as hyperbolic it has to be larger in size than ε₂ in both, and no such range is 0.05 eV wide. Within that stretch it comes nearest at 0.76 eV, where ε is 11 + 44i across c and −30 + 61i along c."]}, "run_times": {"this_property": ["r²SCAN single point with independent-particle optics (7 atoms, 400 k-points, 122 bands, k·p interpolation between the k-points): 79 s on 4 vCPUs (AMD EPYC)."]}}